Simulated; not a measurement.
{"formula": "Rb2NaVOF5", "space_group": "I4mm", "property": "electric field gradients and quadrupole couplings", "method": {"name": "r²SCAN+U (U = 1 eV on V)", "program": "dft", "known_error": "In our tests on 74 crystals, none a known magnet or with a U, 83 quadrupole couplings lay typically 10% from the measured ones, but small ones can be far off, and in four salts with nearly degenerate d orbitals Fe's Mössbauer splittings were mostly 1.6 to 3 times too large."}, "notes": ["The gradients are for atoms at rest. Vzz is the tensor's principal value of largest size. A coupling is the size of eQVzz/h, for the isotope's tabulated quadrupole moment Q (Stone, IAEA, INDC(NDS)-0833, 2021). A site's number counts its element's sites in the structure's order.", "The gradients are those of the magnetic state, whose order, uneven filling of the orbitals or slight distortion can give a site a gradient or an asymmetry that the structure's symmetry forbids. Where it makes a site's atoms differ, the largest is given. An NQR line leaves out the hyperfine field of that order, which would split it.", "The remaining notes are on the crystal's structure and ground state.", "In our tests on five chlorides and bromides, the gap in r²SCAN with a U was up to 1.5 eV too narrow. We have tested no fluoride, whose gap may be several eV too narrow.", "r²SCAN+U can choose the wrong magnetic order, or give one to a crystal that really has none.", "A U can give moments to a compound with one d electron that really has none, as it does the metal SrVO₃, and VO₂, whose ions really pair."], "caution": "The crystal's structure or ground state is in some doubt; see the notes after the results.", "values": {"sites": {"Rb": {"Vzz_1e21_V_per_m2": 0.54, "asymmetry": 0.47, "isotope": "87Rb", "quadrupole_coupling_size_MHz": 1.76, "highest_NQR_line_MHz": 0.911}, "Na": {"Vzz_1e21_V_per_m2": -0.16, "asymmetry": 0.0, "Vzz_axis": "along c (along its bonds to F and O)", "isotope": "23Na", "quadrupole_coupling_size_MHz": 0.402, "highest_NQR_line_MHz": 0.201}, "V": {"Vzz_1e21_V_per_m2": 0.61, "asymmetry": 0.0, "isotope": "51V", "quadrupole_coupling_size_MHz": 0.765, "highest_NQR_line_MHz": 0.164}, "O": {"Vzz_1e21_V_per_m2": -2.22, "asymmetry": 0.0, "isotope": "17O", "quadrupole_coupling_size_MHz": 1.38, "highest_NQR_line_MHz": 0.413}, "F1": {"Vzz_1e21_V_per_m2": 4.24, "asymmetry": 0.0}, "F2": {"Vzz_1e21_V_per_m2": 7.37, "asymmetry": 0.06}}}, "structure": {"cell": {"a": 5.979, "c": 8.342}, "sites": [["Rb", "4b", 0, 0.5, 0], ["Na", "2a", 0, 0, 0.2486], ["V", "2a", 0, 0, 0.7335], ["O", "2a", 0, 0, 0.5369], ["F", "2a", 0, 0, 0.9765], ["F", "8c", 0.229, 0.229, 0.7574]], "relaxed_in": "r²SCAN+U (U = 1 eV on V)", "starting_structure": "a calculated one from the Alexandria database"}, "ground_state": {"method": "r²SCAN+U", "program": "dft", "energy_above_hull_meV_per_atom": 0, "magnetic_order": "ferromagnetic", "kind_of_order_is_decided_in_this_method": false}, "notes_on_the_results": {"notes": ["The remaining notes are on the crystal's structure and ground state.", "The magnetic order is undecided, since the lowest states are too close to rank with confidence.", "The gap depends on the order: in r²SCAN+U and on the same k-points, another state, with opposed spins and no net moment, has a gap that is 0.10 eV wider.", "The electrons with a U may settle in several states, and this is the lowest that a search found in this cell."]}, "run_times": {"this_property": ["r²SCAN+U single point with electric field gradients (10 atoms, 384 k-points, spin-polarised): 52 s on 4 vCPUs (Intel Xeon)."]}}